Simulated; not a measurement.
{"formula": "CoNi2", "space_group": "C2/c", "property": "electric field gradients and quadrupole couplings", "method": {"name": "r²SCAN", "program": "our DFT code", "known_error": "In our tests on 74 crystals, none a known magnet or with a U, 83 quadrupole couplings lay typically 10% from the measured ones, but small ones can be far off, and in four salts with nearly degenerate d orbitals Fe's Mössbauer splittings were mostly 1.6 to 3 times too large."}, "notes": ["The gradients are for atoms at rest. Vzz is the tensor's principal value of largest size. A coupling is the size of eQVzz/h, for the isotope's tabulated quadrupole moment Q (Stone, IAEA, INDC(NDS)-0833, 2021). A site's number counts its element's sites in the structure's order.", "The gradients are those of the magnetic state, whose order, uneven filling of the orbitals or slight distortion can give a site a gradient or an asymmetry that the structure's symmetry forbids. Where it makes a site's atoms differ, the largest is given. An NQR line leaves out the hyperfine field of that order, which would split it.", "The remaining notes are on the crystal's structure and ground state.", "r²SCAN puts the magnetic metals Cr, Fe and Co too low in energy beside many of their compounds, so one that has been made can seem unstable, most of all where that element is among its competing phases.", "r²SCAN can give a metal moments that are too large, or that the real one lacks, and can choose the wrong order."], "caution": "Some of these results are doubtful; see the notes after them.", "structure": {"cell": {"a": 4.229, "b": 7.467, "c": 4.22, "beta": 107.75}, "sites": [["Co", "4e", 0, 0.0822, 0.25], ["Ni", "4e", 0, 0.417, 0.25], ["Ni", "4e", 0, 0.7492, 0.25]], "relaxed_in": "r²SCAN", "starting_structure": "a calculated one from the Alexandria database"}, "values": {"sites": {"Co": {"Vzz_1e21_V_per_m2": 2.77, "asymmetry": 0.01, "Vzz_axis": "at 57° to its shortest bond (to Co)", "isotope": "59Co", "quadrupole_coupling_size_MHz": 28.1, "highest_NQR_line_MHz": 6.03}, "Ni1": {"Vzz_1e21_V_per_m2": 0.74, "asymmetry": 0.46, "isotope": "61Ni", "quadrupole_coupling_size_MHz": 2.91, "highest_NQR_line_MHz": 1.5}, "Ni2": {"Vzz_1e21_V_per_m2": 0.85, "asymmetry": 0.85, "isotope": "61Ni", "quadrupole_coupling_size_MHz": 3.31, "highest_NQR_line_MHz": 1.84}}}, "ground_state": {"method": "r²SCAN", "program": "our DFT code", "energy_above_hull_meV_per_atom": 17, "magnetic_order": "ferromagnetic"}, "notes_on_the_results": {"notes": ["By Löwdin's projections, Co's d orbitals hold 7.72 electrons, and dxy + dx²−y² − (dxz + dyz)/2 − dz² is +0.10, with z along the axis of Vzz. These counts move charge from anions to cations, so they compare only between sites with like neighbours, and to about 0.03 electron. A positive imbalance makes Vzz more positive, but uneven p orbitals, which aren't counted, often outweigh it.", "The gradient at Ni1 and Ni2 is less sure than the known error says. In our repeats of gradients over 0.3 × 10²¹ V/m² that passed our other checks, our DFT code's and VASP's sizes differed by over a quarter at 17 of 48 sites of Ni and 12 of 44 of Ir, against 4% of all others.", "At Ni1 and Ni2, a coarser mesh of k-points may change the gradient by up to a quarter, or by 0.04 × 10²¹ V/m² where it is small.", "Where the asymmetry is near 1, Vzz's sign and axis say little.", "The remaining notes are on the crystal's structure and ground state.", "Another structure of this formula, one from Alexandria in space group Immm, lies 11 meV per atom below the crystal."]}, "run_times": {"this_property": ["Our DFT code, r²SCAN single point with electric field gradients, 2 runs (6 atoms, spin-polarised): 1.7 min (3,000 k-points) and 3.3 min (6,171 k-points) on 16 vCPUs (AMD EPYC).", "Our DFT code, r²SCAN single point (6 atoms, 1,470 k-points, spin-polarised): 66 s on 16 vCPUs (AMD EPYC).", "Together these used 98 vCPU-minutes."]}}